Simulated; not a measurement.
{"material": "amorphous Mg₀.₈B₀.₂O₁.₁ on GaN", "family": "amorphous insulators on GaN and silicon carbide", "design": {"channel": "GaN", "host": "Mg", "guest": "B", "share": 0.2, "nitrogen": 0}, "what": "one periodic stack of amorphous Mg₀.₈B₀.₂O₁.₁ and GaN(0001), with two interfaces", "formula": "Ga120Mg56B14H18N120O86", "method": "Quenched from the melt with the learned potential PET-MAD, and partly relaxed in r²SCAN with the channel's inner planes held. The barriers use this stack's line-up, HSE06 edges for the channel, and dielectric-dependent PBE0 edges for the vibrating glass. The channel is two mirrored halves, whose backs are capped with hydrogen and face each other across a gap.", "check_against_measurements": {"summary": "Barriers for holes were compared with 18 photoemission values from three groups, mostly of simple oxides on GaN. A change of insulator within one group's values was 0.63 eV off, against 1.03 eV for predicting no change, but among the metal oxides alone it was hardly better than predicting no change. Barriers for electrons failed the same check (1.6 eV off, no better than no change), and oxynitrides, the interface's own dipole and the other properties are unchecked.", "properties": {"barrier for holes": {"bar": "missed, with an error in a change of 0.63 eV, where 0.5 was allowed and predicting no change gives 1.03", "least_change_taken_as_resolved": "0.65 eV"}}, "failed": {"barrier for electrons": "an error in a change of 1.63 eV, against a bar of 0.50 and 1.60 for predicting no change"}}, "known_limit": "Against 12 measured cases on GaN and SiC, ten of this method's conduction edges were within about 0.8 eV, as often high as low. MgO's was about 3 eV too low, and that of an oxide of Al and Ti 1.5 eV too high. So a change in the barrier for electrons between insulators was no better than predicting none.", "caveats": ["By our own rule, a cell is partly crystallised if its cations' strongest Bragg peak is over half a perfect crystal's. Glassy ones have 0.15 to 0.4 of it, and some lie between.", "The hybrid's gaps of these glasses can miss those of real films by about 2 eV either way. Silica's is 9.9 eV against a measured 8.9 (Afanas'ev and Stesmans, 2000), and MgO's barriers on GaN are 2.3 eV for holes and 0.1 for electrons, against a measured 1.2 and 2.8 (Supardan and colleagues, 2019)."], "why_null": "On GaN, this method put the conduction edge about 3 eV too low for MgO, and 1.5 eV too high for an oxide of Al and Ti, so it gives no barrier for electrons for insulators like those.", "against_photoemission": "This very pair wasn't compared. In the check's MgO on GaN, the insulator's conduction edge over the channel's valence edge is 2.91 eV below one group's measured value, and the barrier for holes is 1.12 eV above one group's measured value. This design may miss by another amount.", "quench_ps": 13.8, "partly_crystallised": false, "strongest_bragg_peak_of_the_cations": 0.246, "barriers_ev": {"electrons": null, "holes": 1.488}, "r2scan_gap_at_one_k_point_ev": 2.033, "largest_force_left_ev_angstrom": 0.094, "structure_from_learned_potential": {"lattice_angstrom": [[9.567, 5.524, 0.0], [-9.567, 5.524, 0.0], [0.0, 0.0, 47.854]], "sites_fractional": [["Ga", 0.0035, 0.5002, 0.5884], ["Ga", 0.1689, 0.8328, 0.5867], ["Ga", 0.0078, 0.0065, 0.5848], ["Ga", 0.167, 0.3325, 0.5835], ["Ga", 0.3378, 0.6708, 0.5876], ["Ga", 0.3401, 0.1735, 0.5836], ["Ga", 0.4984, 0.4971, 0.5853], ["Ga", 0.6709, 0.8303, 0.5864], ["Ga", 0.507, 0.006, 0.5858], ["Ga", 0.6698, 0.3316, 0.5855], ["Ga", 0.8344, 0.6686, 0.586], ["Ga", 0.8324, 0.1687, 0.586], ["N", 0.1693, 0.6668, 0.5734], ["N", 0.3358, 0.0015, 0.5736], ["N", 0.1721, 0.1693, 0.5709], ["N", 0.3339, 0.5023, 0.573], ["N", 0.506, 0.8365, 0.5739], ["N", 0.5073, 0.3372, 0.5715], ["N", 0.6662, 0.6632, 0.5725], ["N", 0.8364, 0.001, 0.5741], ["N", 0.6694, 0.1673, 0.5708], ["N", 0.8375, 0.5027, 0.5741], ["N", 0.0022, 0.8359, 0.5734], ["N", 0.9998, 0.3338, 0.5728], ["Ga", 0.1668, 0.6661, 0.5326], ["Ga", 0.3337, 0.9997, 0.5322], ["Ga", 0.1673, 0.167, 0.5308], ["Ga", 0.3337, 0.5011, 0.532], ["Ga", 0.5006, 0.8336, 0.5325], ["Ga", 0.5016, 0.3343, 0.5313], ["Ga", 0.6666, 0.666, 0.5318], ["Ga", 0.8333, 0.0003, 0.5323], ["Ga", 0.6668, 0.1666, 0.5312], ["Ga", 0.8342, 0.5002, 0.5326], ["Ga", 0.0005, 0.8334, 0.5321], ["Ga", 0.9992, 0.3338, 0.532], ["N", 0.0, 0.5, 0.5187], ["N", 0.1667, 0.8333, 0.5187], ["N", 0.0, 0.0, 0.5187], ["N", 0.1667, 0.3333, 0.5187], ["N", 0.3333, 0.6667, 0.5187], ["N", 0.3333, 0.1667, 0.5187], ["N", 0.5, 0.5, 0.5187], ["N", 0.6667, 0.8333, 0.5187], ["N", 0.5, 0.0, 0.5187], ["N", 0.6667, 0.3333, 0.5187], ["N", 0.8333, 0.6667, 0.5187], ["N", 0.8333, 0.1667, 0.5187], ["Ga", 0.0, 0.5, 0.4778], ["Ga", 0.1667, 0.8333, 0.4778], ["Ga", 0.0, 0.0, 0.4778], ["Ga", 0.1667, 0.3333, 0.4778], ["Ga", 0.3333, 0.6667, 0.4778], ["Ga", 0.3333, 0.1667, 0.4778], ["Ga", 0.5, 0.5, 0.4778], ["Ga", 0.6667, 0.8333, 0.4778], ["Ga", 0.5, 0.0, 0.4778], ["Ga", 0.6667, 0.3333, 0.4778], ["Ga", 0.8333, 0.6667, 0.4778], ["Ga", 0.8333, 0.1667, 0.4778], ["N", 0.1667, 0.6667, 0.4644], ["N", 0.3333, 1.0, 0.4644], ["N", 0.1667, 0.1667, 0.4644], ["N", 0.3333, 0.5, 0.4644], ["N", 0.5, 0.8333, 0.4644], ["N", 0.5, 0.3333, 0.4644], ["N", 0.6667, 0.6667, 0.4644], ["N", 0.8333, 1.0, 0.4644], ["N", 0.6667, 0.1667, 0.4644], ["N", 0.8333, 0.5, 0.4644], ["N", 0.0, 0.8333, 0.4644], ["N", 1.0, 0.3333, 0.4644], ["Ga", 0.1667, 0.6667, 0.4235], ["Ga", 0.3333, 1.0, 0.4235], ["Ga", 0.1667, 0.1667, 0.4235], ["Ga", 0.3333, 0.5, 0.4235], ["Ga", 0.5, 0.8333, 0.4235], ["Ga", 0.5, 0.3333, 0.4235], ["Ga", 0.6667, 0.6667, 0.4235], ["Ga", 0.8333, 1.0, 0.4235], ["Ga", 0.6667, 0.1667, 0.4235], ["Ga", 0.8333, 0.5, 0.4235], ["Ga", 0.0, 0.8333, 0.4235], ["Ga", 1.0, 0.3333, 0.4235], ["N", 0.0, 0.5, 0.4101], ["N", 0.1667, 0.8333, 0.4101], ["N", 0.0, 0.0, 0.4101], ["N", 0.1667, 0.3333, 0.4101], ["N", 0.3333, 0.6667, 0.4101], ["N", 0.3333, 0.1667, 0.4101], ["N", 0.5, 0.5, 0.4101], ["N", 0.6667, 0.8333, 0.4101], ["N", 0.5, 0.0, 0.4101], ["N", 0.6667, 0.3333, 0.4101], ["N", 0.8333, 0.6667, 0.4101], ["N", 0.8333, 0.1667, 0.4101], ["Ga", 0.0, 0.5, 0.3692], ["Ga", 0.1667, 0.8333, 0.3692], ["Ga", 0.0, 0.0, 0.3692], ["Ga", 0.1667, 0.3333, 0.3692], ["Ga", 0.3333, 0.6667, 0.3692], ["Ga", 0.3333, 0.1667, 0.3692], ["Ga", 0.5, 0.5, 0.3692], ["Ga", 0.6667, 0.8333, 0.3692], ["Ga", 0.5, 0.0, 0.3692], ["Ga", 0.6667, 0.3333, 0.3692], ["Ga", 0.8333, 0.6667, 0.3692], ["Ga", 0.8333, 0.1667, 0.3692], ["N", 0.1667, 0.6667, 0.3558], ["N", 0.3333, 1.0, 0.3558], ["N", 0.1667, 0.1667, 0.3558], ["N", 0.3333, 0.5, 0.3558], ["N", 0.5, 0.8333, 0.3558], ["N", 0.5, 0.3333, 0.3558], ["N", 0.6667, 0.6667, 0.3558], ["N", 0.8333, 1.0, 0.3558], ["N", 0.6667, 0.1667, 0.3558], ["N", 0.8333, 0.5, 0.3558], ["N", 0.0, 0.8333, 0.3558], ["N", 1.0, 0.3333, 0.3558], ["H", 0.3333, 1.0, 0.3345], ["H", 0.1667, 0.1667, 0.3345], ["H", 0.3333, 0.5, 0.3345], ["H", 0.5, 0.8333, 0.3345], ["H", 0.6667, 0.6667, 0.3345], ["H", 0.6667, 0.1667, 0.3345], ["H", 0.8333, 0.5, 0.3345], ["H", 0.0, 0.8333, 0.3345], ["H", 1.0, 0.3333, 0.3345], ["Ga", 0.0001, 0.4988, 0.9991], ["Ga", 0.1671, 0.831, 0.0019], ["Ga", 0.0049, 0.0028, 0.9995], ["Ga", 0.1679, 0.3344, 0.999], ["Ga", 0.334, 0.6663, 0.9984], ["Ga", 0.3335, 0.1632, 0.0016], ["Ga", 0.5015, 0.5013, 0.9989], ["Ga", 0.6709, 0.8375, 0.0003], ["Ga", 0.4958, 0.0006, 0.0018], ["Ga", 0.6663, 0.3317, 0.0009], ["Ga", 0.8355, 0.6664, 0.9996], ["Ga", 0.8286, 0.1585, 0.0018], ["N", 0.1669, 0.6619, 0.0138], ["N", 0.3311, 0.9984, 0.0153], ["N", 0.1701, 0.1701, 0.0133], ["N", 0.3351, 0.5003, 0.0127], ["N", 0.5014, 0.8344, 0.0123], ["N", 0.4998, 0.3345, 0.0132], ["N", 0.6678, 0.6681, 0.0123], ["N", 0.8371, 0.9983, 0.0143], ["N", 0.6658, 0.1652, 0.0144], ["N", 0.8343, 0.4998, 0.0132], ["N", 0.9986, 0.8328, 0.0138], ["N", 0.9974, 0.3294, 0.0122], ["Ga", 0.1669, 0.6656, 0.0542], ["Ga", 0.3328, 0.9998, 0.0553], ["Ga", 0.1669, 0.1672, 0.0541], ["Ga", 0.3336, 0.5001, 0.0536], ["Ga", 0.4997, 0.8329, 0.0539], ["Ga", 0.5, 0.3339, 0.0542], ["Ga", 0.667, 0.6667, 0.0538], ["Ga", 0.8343, 0.9995, 0.0547], ["Ga", 0.6666, 0.1667, 0.0548], ["Ga", 0.8341, 0.5004, 0.0541], ["Ga", 0.9996, 0.8334, 0.0542], ["Ga", 0.0002, 0.3334, 0.0538], ["N", 0.0, 0.5, 0.0676], ["N", 0.1667, 0.8333, 0.0676], ["N", 0.0, 0.0, 0.0676], ["N", 0.1667, 0.3333, 0.0676], ["N", 0.3333, 0.6667, 0.0676], ["N", 0.3333, 0.1667, 0.0676], ["N", 0.5, 0.5, 0.0676], ["N", 0.6667, 0.8333, 0.0676], ["N", 0.5, 0.0, 0.0676], ["N", 0.6667, 0.3333, 0.0676], ["N", 0.8333, 0.6667, 0.0676], ["N", 0.8333, 0.1667, 0.0676], ["Ga", 0.0, 0.5, 0.1085], ["Ga", 0.1667, 0.8333, 0.1085], ["Ga", 0.0, 0.0, 0.1085], ["Ga", 0.1667, 0.3333, 0.1085], ["Ga", 0.3333, 0.6667, 0.1085], ["Ga", 0.3333, 0.1667, 0.1085], ["Ga", 0.5, 0.5, 0.1085], ["Ga", 0.6667, 0.8333, 0.1085], ["Ga", 0.5, 0.0, 0.1085], ["Ga", 0.6667, 0.3333, 0.1085], ["Ga", 0.8333, 0.6667, 0.1085], ["Ga", 0.8333, 0.1667, 0.1085], ["N", 0.1667, 0.6667, 0.1219], ["N", 0.3333, 1.0, 0.1219], ["N", 0.1667, 0.1667, 0.1219], ["N", 0.3333, 0.5, 0.1219], ["N", 0.5, 0.8333, 0.1219], ["N", 0.5, 0.3333, 0.1219], ["N", 0.6667, 0.6667, 0.1219], ["N", 0.8333, 1.0, 0.1219], ["N", 0.6667, 0.1667, 0.1219], ["N", 0.8333, 0.5, 0.1219], ["N", 0.0, 0.8333, 0.1219], ["N", 1.0, 0.3333, 0.1219], ["Ga", 0.1667, 0.6667, 0.1628], ["Ga", 0.3333, 1.0, 0.1628], ["Ga", 0.1667, 0.1667, 0.1628], ["Ga", 0.3333, 0.5, 0.1628], ["Ga", 0.5, 0.8333, 0.1628], ["Ga", 0.5, 0.3333, 0.1628], ["Ga", 0.6667, 0.6667, 0.1628], ["Ga", 0.8333, 1.0, 0.1628], ["Ga", 0.6667, 0.1667, 0.1628], ["Ga", 0.8333, 0.5, 0.1628], ["Ga", 0.0, 0.8333, 0.1628], ["Ga", 1.0, 0.3333, 0.1628], ["N", 0.0, 0.5, 0.1762], ["N", 0.1667, 0.8333, 0.1762], ["N", 0.0, 0.0, 0.1762], ["N", 0.1667, 0.3333, 0.1762], ["N", 0.3333, 0.6667, 0.1762], ["N", 0.3333, 0.1667, 0.1762], ["N", 0.5, 0.5, 0.1762], ["N", 0.6667, 0.8333, 0.1762], ["N", 0.5, 0.0, 0.1762], ["N", 0.6667, 0.3333, 0.1762], ["N", 0.8333, 0.6667, 0.1762], ["N", 0.8333, 0.1667, 0.1762], ["Ga", 0.0, 0.5, 0.2171], ["Ga", 0.1667, 0.8333, 0.2171], ["Ga", 0.0, 0.0, 0.2171], ["Ga", 0.1667, 0.3333, 0.2171], ["Ga", 0.3333, 0.6667, 0.2171], ["Ga", 0.3333, 0.1667, 0.2171], ["Ga", 0.5, 0.5, 0.2171], ["Ga", 0.6667, 0.8333, 0.2171], ["Ga", 0.5, 0.0, 0.2171], ["Ga", 0.6667, 0.3333, 0.2171], ["Ga", 0.8333, 0.6667, 0.2171], ["Ga", 0.8333, 0.1667, 0.2171], ["N", 0.1667, 0.6667, 0.2305], ["N", 0.3333, 1.0, 0.2305], ["N", 0.1667, 0.1667, 0.2305], ["N", 0.3333, 0.5, 0.2305], ["N", 0.5, 0.8333, 0.2305], ["N", 0.5, 0.3333, 0.2305], ["N", 0.6667, 0.6667, 0.2305], ["N", 0.8333, 1.0, 0.2305], ["N", 0.6667, 0.1667, 0.2305], ["N", 0.8333, 0.5, 0.2305], ["N", 0.0, 0.8333, 0.2305], ["N", 1.0, 0.3333, 0.2305], ["H", 0.3333, 1.0, 0.2518], ["H", 0.1667, 0.1667, 0.2518], ["H", 0.3333, 0.5, 0.2518], ["H", 0.5, 0.8333, 0.2518], ["H", 0.6667, 0.6667, 0.2518], ["H", 0.6667, 0.1667, 0.2518], ["H", 0.8333, 0.5, 0.2518], ["H", 0.0, 0.8333, 0.2518], ["H", 1.0, 0.3333, 0.2518], ["Mg", 0.3255, 0.4861, 0.7249], ["O", 0.8512, 0.5238, 0.8676], ["O", 0.0088, 0.8175, 0.6752], ["O", 0.7525, 0.7582, 0.7246], ["Mg", 0.3636, 0.1534, 0.8935], ["Mg", 0.0882, 0.2828, 0.8418], ["O", 0.1659, 0.4216, 0.8146], ["O", 0.1756, 0.2935, 0.7069], ["O", 0.8103, 0.0144, 0.8709], ["O", 0.2684, 0.851, 0.7532], ["O", 0.6923, 0.8597, 0.9603], ["O", 0.2307, 0.391, 0.8705], ["Mg", 0.8948, 0.2059, 0.892], ["O", 0.3524, 0.1542, 0.9623], ["O", 0.0286, 0.0112, 0.9618], ["Mg", 0.5075, 0.7164, 0.652], ["O", 0.4316, 0.6956, 0.7358], ["O", 0.6387, 0.1707, 0.8665], ["Mg", 0.8902, 0.816, 0.7531], ["O", 0.1795, 0.662, 0.7899], ["O", 0.7423, 0.5717, 0.807], ["Mg", 0.9013, 0.9547, 0.9028], ["O", 0.1994, 0.4327, 0.7576], ["Mg", 0.4126, 0.4048, 0.8784], ["Mg", 0.8204, 0.4821, 0.9431], ["O", 0.9397, 0.4731, 0.7539], ["Mg", 0.5257, 0.5052, 0.683], ["O", 0.1443, 0.9933, 0.7101], ["O", 0.4925, 0.8294, 0.8664], ["O", 0.663, 0.3282, 0.9627], ["B", 0.0593, 0.8577, 0.7026], ["Mg", 0.9049, 0.6013, 0.8285], ["O", 0.5573, 0.951, 0.7811], ["O", 0.9405, 0.3063, 0.8581], ["Mg", 0.7574, 0.0165, 0.7843], ["O", 0.442, 0.6884, 0.8058], ["Mg", 0.6293, 0.8181, 0.7357], ["Mg", 0.0168, 0.4989, 0.872], ["O", 0.776, 0.8454, 0.7845], ["O", 0.4404, 0.2655, 0.8588], ["O", 0.4805, 0.1429, 0.9237], ["O", 0.341, 0.297, 0.9149], ["Mg", 0.0347, 0.3511, 0.7343], ["O", 0.5317, 0.0368, 0.6245], ["B", 0.4293, 0.0988, 0.9506], ["O", 0.8413, 0.2509, 0.7137], ["Mg", 0.1999, 0.5164, 0.6465], ["B", 0.1543, 0.8646, 0.9013], ["O", 0.0617, 0.9124, 0.7743], ["O", 0.472, 0.4513, 0.7948], ["Mg", 0.3509, 0.7107, 0.6998], ["Mg", 0.05, 0.4562, 0.7872], ["B", 0.1089, 0.1826, 0.6348], ["O", 0.5117, 0.5149, 0.9593], ["Mg", 0.4855, 0.1392, 0.8402], ["O", 0.966, 0.0693, 0.8315], ["O", 0.6842, 0.6731, 0.6641], ["Mg", 0.7684, 0.4282, 0.7838], ["Mg", 0.3177, 0.4778, 0.7897], ["O", 0.7321, 0.7592, 0.9037], ["Mg", 0.3807, 0.7707, 0.7693], ["Mg", 0.5646, 0.7078, 0.8792], ["O", 0.1423, 0.5668, 0.7139], ["O", 0.3716, 0.5795, 0.901], ["O", 0.7394, 0.0459, 0.8256], ["Mg", 0.3429, 0.8656, 0.6489], ["B", 0.7335, 0.7138, 0.6376], ["O", 0.6752, 0.4652, 0.9141], ["Mg", 0.6262, 0.0032, 0.8828], ["Mg", 0.0122, 0.663, 0.647], ["O", 0.3582, 0.2137, 0.6218], ["O", 0.6947, 0.0102, 0.7238], ["O", 0.8989, 0.4334, 0.8117], ["Mg", 0.6346, 0.0317, 0.6873], ["Mg", 0.9621, 0.9102, 0.8081], ["Mg", 0.8258, 0.4225, 0.7193], ["O", 0.4873, 0.0302, 0.9637], ["O", 0.3743, 0.1412, 0.7634], ["O", 0.7887, 0.1138, 0.9633], ["O", 0.6778, 0.9998, 0.9224], ["B", 0.6092, 0.4415, 0.7258], ["O", 0.5794, 0.5609, 0.8598], ["Mg", 0.3141, 0.7316, 0.8879], ["Mg", 0.2522, 0.6179, 0.8239], ["Mg", 0.8883, 0.3411, 0.6547], ["O", 0.8749, 0.1618, 0.7562], ["Mg", 0.206, 0.85, 0.8477], ["Mg", 0.6829, 0.6809, 0.9422], ["O", 0.8301, 0.3108, 0.9168], ["B", 0.0858, 0.5812, 0.6896], ["B", 0.6714, 0.1659, 0.6323], ["B", 0.1205, 0.2826, 0.6815], ["O", 0.4356, 0.3241, 0.6642], ["Mg", 0.4801, 0.0764, 0.7837], ["O", 0.9448, 0.5174, 0.683], ["O", 0.8389, 0.6672, 0.9601], ["B", 0.2359, 0.4723, 0.8918], ["O", 0.9962, 0.495, 0.9598], ["Mg", 0.8174, 0.6887, 0.6953], ["O", 0.3832, 0.5648, 0.6805], ["O", 0.1694, 0.34, 0.96], ["Mg", 0.1754, 0.8384, 0.7927], ["Mg", 0.5173, 0.8843, 0.822], ["O", 0.3203, 0.031, 0.6665], ["B", 0.8016, 0.1393, 0.7319], ["O", 0.6748, 0.1837, 0.6628], ["O", 0.4738, 0.4696, 0.6241], ["O", 0.126, 0.4709, 0.9055], ["O", 0.6556, 0.401, 0.7485], ["O", 0.0105, 0.4999, 0.6269], ["O", 0.0437, 0.881, 0.9094], ["O", 0.3669, 0.9545, 0.8209], ["O", 0.8007, 0.1737, 0.6239], ["O", 0.9999, 0.1549, 0.9155], ["B", 0.4193, 0.341, 0.6358], ["Mg", 0.6208, 0.657, 0.7991], ["O", 0.1502, 0.3073, 0.6223], ["Mg", 0.7793, 0.2624, 0.8328], ["O", 0.6753, 0.786, 0.6244], ["O", 0.1638, 0.8223, 0.9645], ["Mg", 0.4642, 0.3323, 0.7656], ["Mg", 0.488, 0.1771, 0.6496], ["O", 0.8317, 0.6858, 0.6256], ["Mg", 0.5124, 0.3504, 0.9394], ["O", 0.6059, 0.2527, 0.8086], ["Mg", 0.1579, 0.1782, 0.9387], ["Mg", 0.0061, 0.3355, 0.9388], ["Mg", 0.3406, 0.5036, 0.9432], ["O", 0.3247, 0.6546, 0.9602], ["O", 0.0622, 0.3533, 0.6705], ["O", 0.6898, 0.4829, 0.7022], ["O", 0.2511, 0.958, 0.882], ["O", 0.3488, 0.6807, 0.6259], ["O", 0.1818, 0.6727, 0.6703], ["O", 0.1643, 0.8284, 0.6252], ["Mg", 0.169, 0.6706, 0.9467], ["Mg", 0.7173, 0.3461, 0.8885], ["O", 0.1849, 0.6647, 0.8567], ["O", 0.999, 0.7504, 0.7222], ["O", 0.0429, 0.8044, 0.8262], ["B", 0.8404, 0.0437, 0.8427], ["Mg", 0.6706, 0.1738, 0.9408], ["Mg", 0.7446, 0.6055, 0.8843], ["Mg", 0.216, 0.9915, 0.7473], ["Mg", 0.5672, 0.4215, 0.8277], ["B", 0.7208, 0.9861, 0.9484], ["O", 0.4846, 0.8576, 0.6745], ["O", 0.1295, 0.1802, 0.6638], ["O", 0.4767, 0.4257, 0.7254], ["O", 0.6601, 0.2913, 0.623], ["Mg", 0.1026, 0.6642, 0.7462], ["O", 0.0525, 0.0508, 0.6233], ["Mg", 0.1396, 0.9621, 0.6476], ["Mg", 0.2755, 0.1641, 0.6891], ["Mg", 0.0153, 0.8403, 0.9498], ["O", 0.1755, 0.7579, 0.9102]]}, "structure_after_r2scan": {"lattice_angstrom": [[9.567, 5.524, 0.0], [-9.567, 5.524, 0.0], [0.0, 0.0, 47.854]], "sites_fractional": [["Ga", 0.0005, 0.4987, 0.5889], ["Ga", 0.1646, 0.831, 0.5873], ["Ga", 0.0043, 0.0045, 0.5846], ["Ga", 0.1636, 0.3306, 0.5839], ["Ga", 0.3341, 0.6697, 0.588], ["Ga", 0.3369, 0.1721, 0.5838], ["Ga", 0.4953, 0.4958, 0.5856], ["Ga", 0.6675, 0.8295, 0.5865], ["Ga", 0.5035, 0.0042, 0.5861], ["Ga", 0.6662, 0.3303, 0.5857], ["Ga", 0.8303, 0.6672, 0.5865], ["Ga", 0.829, 0.1678, 0.5865], ["N", 0.166, 0.6658, 0.5736], ["N", 0.3323, 0.9999, 0.5738], ["N", 0.1692, 0.1681, 0.5709], ["N", 0.3307, 0.5009, 0.5732], ["N", 0.5029, 0.8351, 0.5739], ["N", 0.504, 0.3362, 0.5715], ["N", 0.6631, 0.6623, 0.5725], ["N", 0.8334, 0.0004, 0.5741], ["N", 0.6662, 0.1661, 0.5709], ["N", 0.8347, 0.5017, 0.5744], ["N", 0.9985, 0.8338, 0.5734], ["N", 0.997, 0.3326, 0.573], ["Ga", 0.1664, 0.666, 0.5329], ["Ga", 0.3332, 0.9994, 0.5324], ["Ga", 0.1672, 0.1671, 0.5309], ["Ga", 0.3332, 0.5008, 0.5322], ["Ga", 0.5002, 0.8335, 0.5327], ["Ga", 0.5013, 0.3342, 0.5314], ["Ga", 0.6663, 0.6658, 0.532], ["Ga", 0.8329, 0.0004, 0.5325], ["Ga", 0.6665, 0.1665, 0.5313], ["Ga", 0.834, 0.5003, 0.5329], ["Ga", 0.0, 0.8331, 0.5323], ["Ga", 0.9989, 0.3337, 0.5323], ["N", 0.0, 0.5, 0.5187], ["N", 0.1667, 0.8333, 0.5187], ["N", 0.0, 0.0, 0.5187], ["N", 0.1667, 0.3333, 0.5187], ["N", 0.3333, 0.6667, 0.5187], ["N", 0.3333, 0.1667, 0.5187], ["N", 0.5, 0.5, 0.5187], ["N", 0.6667, 0.8333, 0.5187], ["N", 0.5, 0.0, 0.5187], ["N", 0.6667, 0.3333, 0.5187], ["N", 0.8333, 0.6667, 0.5187], ["N", 0.8333, 0.1667, 0.5187], ["Ga", 0.0, 0.5, 0.4778], ["Ga", 0.1667, 0.8333, 0.4778], ["Ga", 0.0, 0.0, 0.4778], ["Ga", 0.1667, 0.3333, 0.4778], ["Ga", 0.3333, 0.6667, 0.4778], ["Ga", 0.3333, 0.1667, 0.4778], ["Ga", 0.5, 0.5, 0.4778], ["Ga", 0.6667, 0.8333, 0.4778], ["Ga", 0.5, 0.0, 0.4778], ["Ga", 0.6667, 0.3333, 0.4778], ["Ga", 0.8333, 0.6667, 0.4778], ["Ga", 0.8333, 0.1667, 0.4778], ["N", 0.1667, 0.6667, 0.4644], ["N", 0.3333, 1.0, 0.4644], ["N", 0.1667, 0.1667, 0.4644], ["N", 0.3333, 0.5, 0.4644], ["N", 0.5, 0.8333, 0.4644], ["N", 0.5, 0.3333, 0.4644], ["N", 0.6667, 0.6667, 0.4644], ["N", 0.8333, 1.0, 0.4644], ["N", 0.6667, 0.1667, 0.4644], ["N", 0.8333, 0.5, 0.4644], ["N", 0.0, 0.8333, 0.4644], ["N", 1.0, 0.3333, 0.4644], ["Ga", 0.1667, 0.6667, 0.4235], ["Ga", 0.3333, 1.0, 0.4235], ["Ga", 0.1667, 0.1667, 0.4235], ["Ga", 0.3333, 0.5, 0.4235], ["Ga", 0.5, 0.8333, 0.4235], ["Ga", 0.5, 0.3333, 0.4235], ["Ga", 0.6667, 0.6667, 0.4235], ["Ga", 0.8333, 1.0, 0.4235], ["Ga", 0.6667, 0.1667, 0.4235], ["Ga", 0.8333, 0.5, 0.4235], ["Ga", 0.0, 0.8333, 0.4235], ["Ga", 1.0, 0.3333, 0.4235], ["N", 0.0, 0.5, 0.4101], ["N", 0.1667, 0.8333, 0.4101], ["N", 0.0, 0.0, 0.4101], ["N", 0.1667, 0.3333, 0.4101], ["N", 0.3333, 0.6667, 0.4101], ["N", 0.3333, 0.1667, 0.4101], ["N", 0.5, 0.5, 0.4101], ["N", 0.6667, 0.8333, 0.4101], ["N", 0.5, 0.0, 0.4101], ["N", 0.6667, 0.3333, 0.4101], ["N", 0.8333, 0.6667, 0.4101], ["N", 0.8333, 0.1667, 0.4101], ["Ga", 0.0, 0.5, 0.3692], ["Ga", 0.1667, 0.8333, 0.3692], ["Ga", 0.0, 0.0, 0.3692], ["Ga", 0.1667, 0.3333, 0.3692], ["Ga", 0.3333, 0.6667, 0.3692], ["Ga", 0.3333, 0.1667, 0.3692], ["Ga", 0.5, 0.5, 0.3692], ["Ga", 0.6667, 0.8333, 0.3692], ["Ga", 0.5, 0.0, 0.3692], ["Ga", 0.6667, 0.3333, 0.3692], ["Ga", 0.8333, 0.6667, 0.3692], ["Ga", 0.8333, 0.1667, 0.3692], ["N", 0.1667, 0.6667, 0.3558], ["N", 0.3333, 1.0, 0.3558], ["N", 0.1667, 0.1667, 0.3558], ["N", 0.3333, 0.5, 0.3558], ["N", 0.5, 0.8333, 0.3558], ["N", 0.5, 0.3333, 0.3558], ["N", 0.6667, 0.6667, 0.3558], ["N", 0.8333, 1.0, 0.3558], ["N", 0.6667, 0.1667, 0.3558], ["N", 0.8333, 0.5, 0.3558], ["N", 0.0, 0.8333, 0.3558], ["N", 1.0, 0.3333, 0.3558], ["H", 0.3333, 1.0, 0.3345], ["H", 0.1667, 0.1667, 0.3345], ["H", 0.3333, 0.5, 0.3345], ["H", 0.5, 0.8333, 0.3345], ["H", 0.6667, 0.6667, 0.3345], ["H", 0.6667, 0.1667, 0.3345], ["H", 0.8333, 0.5, 0.3345], ["H", 0.0, 0.8333, 0.3345], ["H", 1.0, 0.3333, 0.3345], ["Ga", 0.9988, 0.498, 0.999], ["Ga", 0.1662, 0.8307, 0.0019], ["Ga", 0.0044, 0.0026, 0.9995], ["Ga", 0.1664, 0.3333, 0.9987], ["Ga", 0.3332, 0.6657, 0.9985], ["Ga", 0.333, 0.1624, 0.0016], ["Ga", 0.5003, 0.5003, 0.999], ["Ga", 0.6701, 0.8369, 0.0], ["Ga", 0.495, 0.9998, 0.0019], ["Ga", 0.6655, 0.3313, 0.0009], ["Ga", 0.8344, 0.6654, 0.9995], ["Ga", 0.8276, 0.1579, 0.0016], ["N", 0.166, 0.6614, 0.0137], ["N", 0.3305, 0.9977, 0.0154], ["N", 0.1698, 0.17, 0.0133], ["N", 0.3338, 0.4993, 0.0127], ["N", 0.5009, 0.8338, 0.0124], ["N", 0.4993, 0.3341, 0.0134], ["N", 0.667, 0.6677, 0.0122], ["N", 0.8361, 0.9977, 0.0142], ["N", 0.6652, 0.1647, 0.0144], ["N", 0.8336, 0.4994, 0.0132], ["N", 0.9976, 0.8322, 0.0138], ["N", 0.9965, 0.3288, 0.0121], ["Ga", 0.1667, 0.6655, 0.0541], ["Ga", 0.3328, 0.9997, 0.0553], ["Ga", 0.1669, 0.1674, 0.054], ["Ga", 0.3333, 0.4998, 0.0536], ["Ga", 0.4997, 0.8328, 0.0538], ["Ga", 0.4999, 0.3339, 0.0541], ["Ga", 0.6669, 0.6668, 0.0537], ["Ga", 0.8341, 0.9994, 0.0545], ["Ga", 0.6666, 0.1667, 0.0547], ["Ga", 0.834, 0.5005, 0.054], ["Ga", 0.9993, 0.8333, 0.0541], ["Ga", 0.0, 0.3333, 0.0536], ["N", 0.0, 0.5, 0.0676], ["N", 0.1667, 0.8333, 0.0676], ["N", 0.0, 0.0, 0.0676], ["N", 0.1667, 0.3333, 0.0676], ["N", 0.3333, 0.6667, 0.0676], ["N", 0.3333, 0.1667, 0.0676], ["N", 0.5, 0.5, 0.0676], ["N", 0.6667, 0.8333, 0.0676], ["N", 0.5, 0.0, 0.0676], ["N", 0.6667, 0.3333, 0.0676], ["N", 0.8333, 0.6667, 0.0676], ["N", 0.8333, 0.1667, 0.0676], ["Ga", 0.0, 0.5, 0.1085], ["Ga", 0.1667, 0.8333, 0.1085], ["Ga", 0.0, 0.0, 0.1085], ["Ga", 0.1667, 0.3333, 0.1085], ["Ga", 0.3333, 0.6667, 0.1085], ["Ga", 0.3333, 0.1667, 0.1085], ["Ga", 0.5, 0.5, 0.1085], ["Ga", 0.6667, 0.8333, 0.1085], ["Ga", 0.5, 0.0, 0.1085], ["Ga", 0.6667, 0.3333, 0.1085], ["Ga", 0.8333, 0.6667, 0.1085], ["Ga", 0.8333, 0.1667, 0.1085], ["N", 0.1667, 0.6667, 0.1219], ["N", 0.3333, 1.0, 0.1219], ["N", 0.1667, 0.1667, 0.1219], ["N", 0.3333, 0.5, 0.1219], ["N", 0.5, 0.8333, 0.1219], ["N", 0.5, 0.3333, 0.1219], ["N", 0.6667, 0.6667, 0.1219], ["N", 0.8333, 1.0, 0.1219], ["N", 0.6667, 0.1667, 0.1219], ["N", 0.8333, 0.5, 0.1219], ["N", 0.0, 0.8333, 0.1219], ["N", 1.0, 0.3333, 0.1219], ["Ga", 0.1667, 0.6667, 0.1628], ["Ga", 0.3333, 1.0, 0.1628], ["Ga", 0.1667, 0.1667, 0.1628], ["Ga", 0.3333, 0.5, 0.1628], ["Ga", 0.5, 0.8333, 0.1628], ["Ga", 0.5, 0.3333, 0.1628], ["Ga", 0.6667, 0.6667, 0.1628], ["Ga", 0.8333, 1.0, 0.1628], ["Ga", 0.6667, 0.1667, 0.1628], ["Ga", 0.8333, 0.5, 0.1628], ["Ga", 0.0, 0.8333, 0.1628], ["Ga", 1.0, 0.3333, 0.1628], ["N", 0.0, 0.5, 0.1762], ["N", 0.1667, 0.8333, 0.1762], ["N", 0.0, 0.0, 0.1762], ["N", 0.1667, 0.3333, 0.1762], ["N", 0.3333, 0.6667, 0.1762], ["N", 0.3333, 0.1667, 0.1762], ["N", 0.5, 0.5, 0.1762], ["N", 0.6667, 0.8333, 0.1762], ["N", 0.5, 0.0, 0.1762], ["N", 0.6667, 0.3333, 0.1762], ["N", 0.8333, 0.6667, 0.1762], ["N", 0.8333, 0.1667, 0.1762], ["Ga", 0.0, 0.5, 0.2171], ["Ga", 0.1667, 0.8333, 0.2171], ["Ga", 0.0, 0.0, 0.2171], ["Ga", 0.1667, 0.3333, 0.2171], ["Ga", 0.3333, 0.6667, 0.2171], ["Ga", 0.3333, 0.1667, 0.2171], ["Ga", 0.5, 0.5, 0.2171], ["Ga", 0.6667, 0.8333, 0.2171], ["Ga", 0.5, 0.0, 0.2171], ["Ga", 0.6667, 0.3333, 0.2171], ["Ga", 0.8333, 0.6667, 0.2171], ["Ga", 0.8333, 0.1667, 0.2171], ["N", 0.1667, 0.6667, 0.2305], ["N", 0.3333, 1.0, 0.2305], ["N", 0.1667, 0.1667, 0.2305], ["N", 0.3333, 0.5, 0.2305], ["N", 0.5, 0.8333, 0.2305], ["N", 0.5, 0.3333, 0.2305], ["N", 0.6667, 0.6667, 0.2305], ["N", 0.8333, 1.0, 0.2305], ["N", 0.6667, 0.1667, 0.2305], ["N", 0.8333, 0.5, 0.2305], ["N", 0.0, 0.8333, 0.2305], ["N", 1.0, 0.3333, 0.2305], ["H", 0.3333, 1.0, 0.2518], ["H", 0.1667, 0.1667, 0.2518], ["H", 0.3333, 0.5, 0.2518], ["H", 0.5, 0.8333, 0.2518], ["H", 0.6667, 0.6667, 0.2518], ["H", 0.6667, 0.1667, 0.2518], ["H", 0.8333, 0.5, 0.2518], ["H", 0.0, 0.8333, 0.2518], ["H", 1.0, 0.3333, 0.2518], ["Mg", 0.3104, 0.4748, 0.726], ["O", 0.841, 0.5115, 0.8678], ["O", 0.9969, 0.8101, 0.6759], ["O", 0.7398, 0.752, 0.7263], ["Mg", 0.3584, 0.146, 0.8937], ["Mg", 0.0762, 0.2689, 0.8435], ["O", 0.1531, 0.4059, 0.8156], ["O", 0.1787, 0.2869, 0.7061], ["O", 0.791, 0.9955, 0.8712], ["O", 0.2552, 0.8366, 0.7538], ["O", 0.6896, 0.858, 0.9599], ["O", 0.2238, 0.3792, 0.8712], ["Mg", 0.8676, 0.1845, 0.8931], ["O", 0.3531, 0.1525, 0.9628], ["O", 0.0271, 0.0097, 0.962], ["Mg", 0.5015, 0.7194, 0.6523], ["O", 0.4158, 0.6821, 0.7355], ["O", 0.6291, 0.1578, 0.8674], ["Mg", 0.8777, 0.8062, 0.7547], ["O", 0.1657, 0.648, 0.791], ["O", 0.7326, 0.5571, 0.8071], ["Mg", 0.8967, 0.9467, 0.9013], ["O", 0.1824, 0.4184, 0.7582], ["Mg", 0.4093, 0.3992, 0.8786], ["Mg", 0.8161, 0.4775, 0.9423], ["O", 0.9268, 0.4608, 0.7543], ["Mg", 0.5133, 0.5023, 0.6831], ["O", 0.1343, 0.9845, 0.7107], ["O", 0.4767, 0.8136, 0.8667], ["O", 0.6608, 0.3264, 0.9629], ["B", 0.0477, 0.8491, 0.7034], ["Mg", 0.8959, 0.5876, 0.8287], ["O", 0.5458, 0.9333, 0.7807], ["O", 0.9273, 0.2898, 0.8597], ["Mg", 0.7467, 0.0018, 0.7847], ["O", 0.4289, 0.6719, 0.8061], ["Mg", 0.6119, 0.8094, 0.7353], ["Mg", 0.0042, 0.4829, 0.8727], ["O", 0.769, 0.8334, 0.7871], ["O", 0.4407, 0.2598, 0.8596], ["O", 0.4774, 0.1381, 0.9238], ["O", 0.3342, 0.2872, 0.9151], ["Mg", 0.0156, 0.3442, 0.7354], ["O", 0.5251, 0.0336, 0.6247], ["B", 0.4271, 0.0949, 0.9508], ["O", 0.8247, 0.242, 0.7144], ["Mg", 0.2009, 0.5146, 0.6482], ["B", 0.1501, 0.8609, 0.9011], ["O", 0.053, 0.9032, 0.7751], ["O", 0.4597, 0.4345, 0.7952], ["Mg", 0.338, 0.7035, 0.7], ["Mg", 0.0387, 0.4424, 0.7882], ["B", 0.1003, 0.1755, 0.6347], ["O", 0.5076, 0.5113, 0.9596], ["Mg", 0.4764, 0.1263, 0.8405], ["O", 0.9547, 0.0555, 0.8333], ["O", 0.6745, 0.6734, 0.6645], ["Mg", 0.7588, 0.4156, 0.7838], ["Mg", 0.3032, 0.4586, 0.7904], ["O", 0.7278, 0.7517, 0.9035], ["Mg", 0.3661, 0.7543, 0.7697], ["Mg", 0.56, 0.701, 0.8789], ["O", 0.1292, 0.5559, 0.7145], ["O", 0.3712, 0.5675, 0.9013], ["O", 0.7286, 0.0338, 0.8257], ["Mg", 0.3316, 0.8608, 0.6497], ["B", 0.7247, 0.7124, 0.6378], ["O", 0.6666, 0.46, 0.9142], ["Mg", 0.6071, 0.9868, 0.8832], ["Mg", 0.0033, 0.6566, 0.6478], ["O", 0.3518, 0.2117, 0.6218], ["O", 0.68, 0.0008, 0.7236], ["O", 0.8867, 0.4175, 0.8123], ["Mg", 0.6191, 0.0309, 0.6881], ["Mg", 0.9539, 0.8999, 0.8095], ["Mg", 0.8116, 0.4165, 0.7194], ["O", 0.4856, 0.0264, 0.9639], ["O", 0.3742, 0.1307, 0.7612], ["O", 0.7867, 0.1124, 0.9633], ["O", 0.6768, 0.0009, 0.9221], ["B", 0.5996, 0.4399, 0.7259], ["O", 0.5738, 0.5546, 0.8591], ["Mg", 0.299, 0.7117, 0.8883], ["Mg", 0.2406, 0.6026, 0.8246], ["Mg", 0.8836, 0.3353, 0.6551], ["O", 0.8593, 0.1494, 0.7565], ["Mg", 0.1973, 0.8366, 0.848], ["Mg", 0.679, 0.6754, 0.9418], ["O", 0.8248, 0.3106, 0.917], ["B", 0.074, 0.5728, 0.6902], ["B", 0.6637, 0.1643, 0.6325], ["B", 0.116, 0.2756, 0.6815], ["O", 0.4268, 0.3212, 0.6644], ["Mg", 0.4718, 0.0623, 0.7834], ["O", 0.9339, 0.5076, 0.6832], ["O", 0.836, 0.6648, 0.96], ["B", 0.2332, 0.4629, 0.8923], ["O", 0.9934, 0.4936, 0.9598], ["Mg", 0.8049, 0.6881, 0.6961], ["O", 0.3702, 0.5609, 0.6786], ["O", 0.1654, 0.337, 0.9597], ["Mg", 0.1638, 0.8253, 0.7934], ["Mg", 0.5063, 0.8689, 0.8218], ["O", 0.3113, 0.0272, 0.6668], ["B", 0.7861, 0.1291, 0.7323], ["O", 0.666, 0.1817, 0.6629], ["O", 0.4688, 0.4675, 0.6242], ["O", 0.1283, 0.4723, 0.9058], ["O", 0.6481, 0.3973, 0.748], ["O", 0.0049, 0.4959, 0.6273], ["O", 0.0412, 0.8798, 0.9094], ["O", 0.3572, 0.9416, 0.821], ["O", 0.7943, 0.1733, 0.6242], ["O", 0.9893, 0.1473, 0.915], ["B", 0.4129, 0.3388, 0.636], ["Mg", 0.6103, 0.643, 0.8002], ["O", 0.1429, 0.3012, 0.6225], ["Mg", 0.7693, 0.2472, 0.8333], ["O", 0.6679, 0.7857, 0.6245], ["O", 0.1606, 0.821, 0.9647], ["Mg", 0.4569, 0.3211, 0.7652], ["Mg", 0.478, 0.1732, 0.6495], ["O", 0.8217, 0.6824, 0.626], ["Mg", 0.5058, 0.3449, 0.9396], ["O", 0.5947, 0.2371, 0.8087], ["Mg", 0.149, 0.174, 0.9377], ["Mg", 0.0035, 0.3356, 0.9379], ["Mg", 0.3371, 0.5014, 0.9434], ["O", 0.3207, 0.6514, 0.9605], ["O", 0.0571, 0.3475, 0.6713], ["O", 0.6788, 0.4825, 0.7021], ["O", 0.2453, 0.9524, 0.8815], ["O", 0.3422, 0.6814, 0.6262], ["O", 0.1713, 0.6677, 0.6713], ["O", 0.1541, 0.824, 0.6257], ["Mg", 0.1661, 0.6696, 0.9469], ["Mg", 0.7035, 0.3361, 0.8886], ["O", 0.1712, 0.6497, 0.857], ["O", 0.9854, 0.742, 0.723], ["O", 0.0326, 0.7916, 0.8271], ["B", 0.8266, 0.0288, 0.8433], ["Mg", 0.6671, 0.1715, 0.9411], ["Mg", 0.7374, 0.5971, 0.8837], ["Mg", 0.2069, 0.9803, 0.7478], ["Mg", 0.5593, 0.4073, 0.8277], ["B", 0.7197, 0.9852, 0.9481], ["O", 0.4734, 0.8543, 0.6754], ["O", 0.1179, 0.1697, 0.6636], ["O", 0.4667, 0.4229, 0.726], ["O", 0.6501, 0.2877, 0.6229], ["Mg", 0.0882, 0.6522, 0.7468], ["O", 0.0452, 0.0445, 0.623], ["Mg", 0.1277, 0.9561, 0.6487], ["Mg", 0.266, 0.1584, 0.6904], ["Mg", 0.0122, 0.8388, 0.9496], ["O", 0.1705, 0.7545, 0.9104]]}, "definitions": "The barrier for holes is the channel's valence edge less the insulator's, and that for electrons is the insulator's conduction edge less the channel's. By our own rule, the glass's valence edge passes over one filled level for every 20 anions, which in oxides usually puts it 0.2 to 0.7 eV under the highest, and with nitrogen can put it further. Its conduction edge passes over up to as many empty levels that are spread over fewer than ten atoms.", "run_times": ["r²SCAN and HSE06 on the channel's crystal (4 atoms): 11 s on 16 vCPUs (Intel Xeon).", "melt, quench and vibrations of the glass with PET-MAD, 6 runs (126 atoms): 6,034 to 6,308 s each on 4 vCPUs (AMD EPYC).", "r²SCAN relaxation of the glass in the DFT code, 6 runs (126 atoms): 166 to 426 s each on 16 vCPUs (AMD EPYC).", "levels of the glass in the DFT code, once with HSE06 and twice with dielectric-dependent PBE0, 6 runs (126 atoms): 263 to 606 s each on 16 vCPUs (AMD EPYC, Intel Xeon).", "melt and quench of the insulator on the channel with PET-MAD, 10 runs (324 atoms): 1,649 to 8,373 s each on 16 vCPUs (AMD EPYC).", "r²SCAN relaxation of the stack in the DFT code, 10 runs (414 atoms): 363 to 1,148 s each on 16 vCPUs (AMD EPYC, Intel Xeon)."]}